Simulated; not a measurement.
{"series": "Core levels of the products of the adsorption of light diatomic gases on amorphous SiO₂ with 4.1 Si–CH₃ per nm²", "what_changes": "the molecule", "about": "These values are gathered from the members' own records, and the series may have further members that aren't given here. A pair of members is compared in the methods that have both. The methods disagree on it if two put it in opposite orders, each by more than any stated margin, and it's otherwise too close to tell if one is within that margin. Signs are counted likewise. A percentage is null where the mean size is within the margin. Agreement between methods doesn't show that they're right.", "quantities": [{"quantity": "O 1s binding energy from the clean face's vacuum level, in eV", "methods_and_checks": ["Plane-wave PAW DFT in VASP 6.6.1, as the difference of total energies with and without a core hole, corrected on a surface for the hole's periodic images. Each functional takes the same structure, which r²SCAN+rVV10 in our DFT code relaxed, mostly from a learned potential's proposal. Each element's binding energies are tied to one measured line, so the functionals' agreement on their size shows little, and it's their changes between members that test them. The runs have a frozen core, and on our test molecules r²SCAN's 2p shifts of Al, Si, P and S were on average 6 to 7% larger than all-electron PySCF's, by up to 0.6 eV, and some metals' were off by as large a share or more. A small shift whose initial- and final-state parts nearly cancel can be off by a larger one. A member with unlike atoms of an element gives the sort that its note names. Unless the quantity names an element, that atom can be of another element from one member to the next, as the one that binds comes first. Outside metals each face has its own zero, its vacuum level, so a change of binding energy between faces includes that of their potentials, and spectra wouldn't show it as it stands. Members can differ in their site and coverage, and their own records have the known errors."], "members": [{"member": "NO", "note": "1s of O in NO, bonded to N, and to Si of the surface; its sort is unchecked against measurements", "r²SCAN": 538.28, "HSE06": 538.29, "PBEsol": 538.36}, {"member": "O2", "note": "1s of O in O2, bonded to O, and to C of the surface; its own record has a doubt; its sort is unchecked against measurements. Its energy was slow to settle, probably as electrons drifted into a level that the hole pulls down, so every functional's value may include some or all of that transfer.", "HSE06": 539.33, "PBEsol": 539.27}]}, {"quantity": "shift from the substrate's own line, of a surface atom that the species has changed, in eV", "methods_and_checks": ["Plane-wave PAW DFT in VASP 6.6.1, as the difference of total energies with and without a core hole, corrected on a surface for the hole's periodic images. Each functional takes the same structure, which r²SCAN+rVV10 in our DFT code relaxed, mostly from a learned potential's proposal. Each element's binding energies are tied to one measured line, so the functionals' agreement on their size shows little, and it's their changes between members that test them. The runs have a frozen core, and on our test molecules r²SCAN's 2p shifts of Al, Si, P and S were on average 6 to 7% larger than all-electron PySCF's, by up to 0.6 eV, and some metals' were off by as large a share or more. A small shift whose initial- and final-state parts nearly cancel can be off by a larger one. A member with unlike atoms of an element gives the sort that its note names. Unless the quantity names an element, that atom can be of another element from one member to the next, as the one that binds comes first. Outside metals each face has its own zero, its vacuum level, so a change of binding energy between faces includes that of their potentials, and spectra wouldn't show it as it stands. Members can differ in their site and coverage, and their own records have the known errors."], "members": [{"member": "NO", "note": "2p3/2 of surface Si bonded to 3 O, and to O of the species; its sort is unchecked against measurements", "r²SCAN": 0.04, "HSE06": 0.06, "PBEsol": 0.08}, {"member": "O2", "note": "2p3/2 of surface Si bonded to 3 O, and to O of the species; its sort is unchecked against measurements", "r²SCAN": -0.03, "HSE06": 0.01, "PBEsol": -0.02}], "agreement": {"margin": 0.1, "all methods": {"on_each_member's_sign": {"agree": 0, "disagree": 0, "too_close_to_tell": 2}, "on_each_pair's_order": {"agree": 0, "disagree": 0, "too_close_to_tell": 1}}, "HSE06 against r²SCAN": {"on_each_member's_sign": {"agree": 0, "disagree": 0, "too_close_to_tell": 2}, "on_each_pair's_order": {"agree": 0, "disagree": 0, "too_close_to_tell": 1}, "mean_difference": 0.03, "mean_absolute_difference_as_percent_of_the_mean_size": null, "mean_absolute_difference_in_changes_between_members_as_percent_of_their_mean_size": null}, "PBEsol against r²SCAN": {"on_each_member's_sign": {"agree": 0, "disagree": 0, "too_close_to_tell": 2}, "on_each_pair's_order": {"agree": 0, "disagree": 0, "too_close_to_tell": 1}, "mean_difference": 0.025, "mean_absolute_difference_as_percent_of_the_mean_size": null, "mean_absolute_difference_in_changes_between_members_as_percent_of_their_mean_size": null}}}]}